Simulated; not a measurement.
{"formula": "La3CuO6", "space_group": "P2/m", "property": "infrared spectrum", "method": {"name": "r²SCAN, from the harmonic vibrations at Γ and the Born charges", "program": "dft", "known_error": "In our tests of r²SCAN on 200 measured infrared and Raman lines of 41 crystals, half of the frequencies were within 1.6% and nine in ten within 7%, soft ones worst, but no intensity was compared with a measurement."}, "notes": ["By symmetry, the optical modes are 6Ag + 6Bg, seen in Raman spectra alone; and 6Au + 9Bu, seen in infrared spectra alone.", "The lines are at their harmonic, transverse frequencies. Stability away from Γ wasn't calculated. Only some are described one by one, mostly the strongest. Intensities are areas, averaged over directions and for a mole of the formula as it's written. A relative one has the largest as 100, and is null where symmetry forbids the line. Brackets give the direction of the field that is absorbed. Only the main shares of the kinetic energy are given. A line with no motion named may still stretch bonds.", "The remaining notes are on the crystal's structure and ground state.", "In our tests on oxides and fluorides of Cu or Ag that is beyond divalent, the gap in r²SCAN was typically 45 to 65% narrower than HSE06's, which may itself be too wide."], "caution": "Some of these results are doubtful; see the notes after them.", "values": {"infrared_active_lines": 15, "strongest_line_cm-1": 284, "its_intensity_km_per_mol": 1389, "total_intensity_km_per_mol": 7868, "highest_polar_longitudinal_frequency_cm-1": 635, "lines": [{"frequency_cm-1": 84, "symmetry": "Bg", "relative_intensity": null, "raman_active": true, "kinetic_energy": "La 76%, O 24%"}, {"frequency_cm-1": 145, "symmetry": "Bu (⊥ b)", "relative_intensity": 51, "raman_active": false, "kinetic_energy": "Cu 39%, O 34%, La 27%", "motion": "shifts CuO₄ groups"}, {"frequency_cm-1": 165, "symmetry": "Bu (⊥ b)", "relative_intensity": 27, "raman_active": false, "kinetic_energy": "Cu 58%, La 24%, O 18%", "motion": "shifts CuO₄ groups"}, {"frequency_cm-1": 284, "symmetry": "Bu (⊥ b)", "relative_intensity": 100, "raman_active": false, "kinetic_energy": "O 82%", "motion": "stretches La–O"}, {"frequency_cm-1": 286, "symmetry": "Au (∥ b)", "relative_intensity": 80, "raman_active": false, "kinetic_energy": "O 92%", "motion": "stretches La–O"}, {"frequency_cm-1": 308, "symmetry": "Au (∥ b)", "relative_intensity": 29, "raman_active": false, "kinetic_energy": "O 91%", "motion": "bends CuO₄ groups"}, {"frequency_cm-1": 326, "symmetry": "Bu (⊥ b)", "relative_intensity": 41, "raman_active": false, "kinetic_energy": "O 78%, Cu 21%", "motion": "bends CuO₄ groups"}, {"frequency_cm-1": 449, "symmetry": "Bu (⊥ b)", "relative_intensity": 93, "raman_active": false, "kinetic_energy": "O 92%", "motion": "stretches La–O"}, {"frequency_cm-1": 534, "symmetry": "Au (∥ b)", "relative_intensity": 77, "raman_active": false, "kinetic_energy": "O 67%, Cu 33%", "motion": "stretches Cu–O antisymmetrically"}, {"frequency_cm-1": 605, "symmetry": "Bu (⊥ b)", "relative_intensity": 18, "raman_active": false, "kinetic_energy": "O 79%, Cu 20%", "motion": "stretches Cu–O antisymmetrically"}], "all_absorbing_lines_cm-1": [119, 123, 145, 151, 165, 203, 284, 286, 308, 326, 385, 394, 449, 534, 605], "their_relative_intensities": [0, 1, 51, 20, 27, 5, 100, 80, 29, 41, 13, 12, 93, 77, 18]}, "structure": {"cell": {"a": 3.983, "b": 5.605, "c": 6.849, "beta": 103.64}, "sites": [["La", "1a", 0, 0, 0], ["La", "2n", 0.3857, 0.5, 0.7191], ["Cu", "1c", 0, 0, 0.5], ["O", "2j", 0.5, 0.2546, 0], ["O", "4o", 0.1296, 0.237, 0.3439]], "relaxed_in": "r²SCAN", "starting_structure": "a calculated one, made by putting other elements into a structure from the Materials Project or the Crystallography Open Database and relaxing it with the learned potential PET-OMat"}, "ground_state": {"method": "r²SCAN", "program": "dft", "energy_above_hull_meV_per_atom": 2, "magnetic_order": "none"}, "notes_on_the_results": {"notes": ["The second strongest line, at 449 cm⁻¹, is 93% as strong as the strongest, so a small error could make them change places.", "The Born charges, as means over directions and each element's atoms, are 4.27 for La, 1.49 for Cu and −2.38 for O.", "The remaining notes are on the crystal's structure and ground state.", "The crystal's relaxation began in space group P-1 with 10 atoms in the primitive cell, and ended within 0.03 Å of the higher symmetry of space group P2/m."]}, "run_times": {"this_property": ["r²SCAN DFPT Γ-point phonons, permittivity and Born charges with their ground state (10 atoms, 144 k-points, 192-point k-mesh for the field's response in a reduced basis): 9.2 min on 16 vCPUs (AMD EPYC)."]}}